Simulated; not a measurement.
{"formula": "Na3PO2S2", "space_group": "Pbca", "property": "Bader charges", "method": {"name": "r²SCAN, with Bader's analysis of the density", "program": "our DFT code", "known_error": "In our tests on over 100 crystals, our DFT code's and VASP's mean charges of an element differed by 0.01 e in the median, and by about 0.3 e at most, in perchlorates, where our DFT code's match a calculation with all the electrons."}, "notes": ["A Bader charge is not an oxidation state: in a salt it's usually smaller, and in an alloy it also counts how the atoms share the space.", "Our own script averages the atoms' charges, and gives any maximum of the density on a bond between two like atoms of a non-metal or metalloid to those atoms.", "The remaining notes are on the crystal's structure and ground state.", "The gap in r²SCAN is typically 20 to 30% too narrow, by our tests."], "structure": {"cell": {"a": 5.843, "b": 17.423, "c": 11.295}, "sites": [["Na", "8c", 0.1445, 0.0561, 0.1709], ["Na", "8c", 0.1906, 0.7378, 0.1196], ["Na", "8c", 0.2333, 0.5915, 0.8772], ["P", "8c", 0.1726, 0.11, 0.4408], ["O", "8c", 0.0883, 0.6157, 0.0618], ["O", "8c", 0.2387, 0.5423, 0.3679], ["S", "8c", 0.1871, 0.71, 0.3753], ["S", "8c", 0.2265, 0.6, 0.6168]], "relaxed_in": "r²SCAN", "starting_structure": "a measured one from the Crystallography Open Database"}, "values": {"mean_charges_e": {"Na": 0.88, "P": 2.88, "O": -1.59, "S": -1.17}, "mean_basin_volumes_Å3": {"Na": 9.3, "P": 6.0, "O": 18.4, "S": 36.5}}, "ground_state": {"method": "r²SCAN", "program": "our DFT code", "energy_above_hull_meV_per_atom": 4, "magnetic_order": "none"}, "run_times": {"this_property": ["Our DFT code, r²SCAN single point with Bader charges (64 atoms, 40 k-points): 63 s on 16 vCPUs (AMD EPYC)."]}}